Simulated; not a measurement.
{"formula": "Ti2MoB2", "space_group": "P4/mbm", "property": "electric field gradients and quadrupole couplings", "method": {"name": "r²SCAN", "program": "dft", "known_error": "In our tests on 74 crystals, 83 quadrupole couplings of various elements lay typically 10% from the measured ones, and within 25% four times in five, though small ones can be far off."}, "notes": ["The gradients are for atoms at rest. Vzz is the tensor's principal value of largest size. A coupling is the size of eQVzz/h, for the isotope's tabulated quadrupole moment Q (Stone, IAEA, INDC(NDS)-0833, 2021)."], "caution": "Some of these results are doubtful; see the notes after them.", "structure": {"cell": {"a": 6.021, "c": 3.159}, "sites": [["Ti", "4g", 0.1828, 0.6828, 0], ["Mo", "2b", 0, 0, 0.5], ["B", "4h", 0.3946, 0.8946, 0.5]], "relaxed_in": "r²SCAN", "starting_structure": "a calculated one from the Alexandria database"}, "values": {"sites": {"Ti": {"Vzz_1e21_V_per_m2": 0.14, "asymmetry": 0.71, "isotope": "49Ti", "quadrupole_coupling_size_MHz": 0.824, "highest_NQR_line_MHz": 0.167}, "Mo": {"Vzz_1e21_V_per_m2": 10.7, "asymmetry": 0.0, "isotope": "95Mo", "quadrupole_coupling_size_MHz": 5.67, "highest_NQR_line_MHz": 1.7}, "B": {"Vzz_1e21_V_per_m2": 0.62, "asymmetry": 0.16, "Vzz_axis": "along c", "isotope": "11B", "quadrupole_coupling_size_MHz": 0.605, "highest_NQR_line_MHz": 0.304}}}, "ground_state": {"method": "r²SCAN", "program": "dft", "energy_above_hull_meV_per_atom": 21, "magnetic_order": "none"}, "notes_on_the_results": {"notes": ["By Löwdin's projections, B's p orbital along the axis of Vzz holds 0.87 electrons, and the two across it 0.95 each on average. These counts move charge from anions to cations, so they compare only between sites with like neighbours, and to about 0.03 electron. In our tests an imbalance of under 0.2 electron followed the gradient poorly.", "At Ti and Mo, a coarser mesh of k-points may change the gradient by up to a quarter, or by 0.04 × 10²¹ V/m² where it is small."]}, "run_times": {"this_property": ["r²SCAN single point with electric field gradients (10 atoms, 3,332 k-points): 11 s on 16 vCPUs (AMD EPYC).", "r²SCAN single point with electric field gradients (10 atoms, 1,620 k-points): 14 s on 4 vCPUs (AMD EPYC).", "r²SCAN single point (10 atoms, 704 k-points): 15 s on 4 vCPUs (AMD EPYC).", "Together these used 4.9 vCPU-minutes."]}}